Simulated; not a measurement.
{"formula": "AgBiCuO4", "space_group": "Imma", "property": "orbital make-up of the electronic states", "method": {"name": "r²SCAN+U (U = 3 eV on Cu), with Löwdin's projections of the states", "program": "our DFT code", "known_error": "In our tests on eleven compounds of Cr to Ni, VASP's U, which acts on other orbitals than our DFT code's, gave the d states 1 to 9 points more of the valence edge, in one made the lowest empty state another band's, and moved the d states' centre up by up to 0.4 eV and the anion's p down by up to 0.6 in the five where those were compared, while another choice of orbitals often changes a share by 10 to 60% of itself."}, "notes": ["Our DFT code projects the states on free atoms' orbitals, made orthogonal by Löwdin's method, and our own script averages over energy, so counts and shares are approximate.", "A shell's centre is the mean energy of the middle 80% of its filled states, over all its element's atoms, and its marks are the means around their 10% and 90% points. Its count includes its share of the bonds, so a formally empty shell has one too.", "What a shell has below the lowest energy that is counted, as in the 2s bands of N, O and F, is left out, so its count can be short.", "Energies are from the Fermi level, and states are counted down to −12 eV, or −17 for Bi 6s. A shell may have gaps between its marks, so its centre is a mean and needn't be a level. Weight in a distant band can pull a mark far out, and the centre too.", "The U lowers the filled states of the shell that it acts on and raises the empty ones, so these figures depend on its size.", "Densities of states are of both spins, and are converged to about 5%, except beside narrow peaks and in dips. Those at the Fermi level are averaged over about 0.1 eV, so beside a steep edge they take in its tail.", "The rest of the states lies in shells that aren't named, such as most elements' outer s, or in no orbital, as between the atoms. Most metals' empty p shells aren't projected on, so their neighbours' counts and shares take in part of that weight.", "These states are calculated without spin–orbit coupling, which would split Bi 6p.", "The remaining notes are on the crystal's structure and ground state.", "r²SCAN+U can choose the wrong magnetic order, or give one to a crystal that really has none."], "caution": "The crystal's structure or ground state is in some doubt; see the notes after the results.", "structure": {"cell": {"a": 5.777, "b": 6.542, "c": 10.123}, "sites": [["Ag", "4e", 0, 0.25, 0.6824], ["Bi", "4a", 0, 0, 0], ["Cu", "4c", 0.25, 0.25, 0.25], ["O", "8h", 0, 0.051, 0.2095], ["O", "8i", 0.2395, 0.25, 0.9887]], "relaxed_in": "r²SCAN+U (U = 3 eV on Cu)", "starting_structure": "a calculated one from the Alexandria database"}, "values": {"filled_shells": {"Ag 4d": {"electrons_per_atom": 9.8, "centre_eV": -1.72, "lower_mark_eV": -3.7, "upper_mark_eV": -0.4}, "Bi 6s": {"electrons_per_atom": 1.1, "centre_eV": -9.82, "lower_mark_eV": -10.6, "upper_mark_eV": -6.7}, "Bi 6p": {"electrons_per_atom": 1.1, "centre_eV": -5.0, "lower_mark_eV": -6.1, "upper_mark_eV": -2.7}, "Cu 3d": {"electrons_per_atom": 9.2, "centre_eV": -3.78, "lower_mark_eV": -6.0, "upper_mark_eV": -2.1}, "O 2p": {"electrons_per_atom": 5.0, "centre_eV": -3.39, "lower_mark_eV": -6.1, "upper_mark_eV": -0.9}}, "states_at_the_fermi_level_per_eV_per_atom": null, "mean_states_per_eV_per_atom_in_ranges_from_the_fermi_level": {"−1.5 to 0 eV": 0.85, "−0.3 to 0 eV": 0.8, "0 to 0.3 eV": 0.019, "0 to 1.5 eV": 0.12}, "shares_at_the_fermi_level_percent": {"Ag 4d": 52, "O 2p": 42, "Cu 3d": 3, "the rest": 3}, "states_at_the_fermi_level_per_eV_per_atom_of_its_element": null}, "ground_state": {"method": "r²SCAN+U", "program": "our DFT code", "energy_above_hull_meV_per_atom": 61, "magnetic_order": "ferromagnetic", "kind_of_order_is_decided_in_this_method": false}, "notes_on_the_results": {"notes": ["No value is given for the states at the Fermi level, since the states vary too steeply with energy there for an average to describe them.", "Within 1.5 eV of the Fermi level the density of states, per eV and atom and averaged over about 0.1 eV, is highest (1.20) at −1.20 eV. Within 1.5 eV of the Fermi level it is lowest (0.020) at +0.20 eV.", "The remaining notes are on the crystal's structure and ground state.", "The magnetic order is undecided, since the lowest states are too close to rank with confidence.", "The electrons with a U may settle in several states, and this is the lowest that a search found in this cell.", "The crystal comes out as a metal with its U, which suits insulators: a U favours moments, and an order of charges or orbitals that would open a gap can be missed."]}, "run_times": {"this_property": ["Our DFT code, r²SCAN+U single point with density of states (14 atoms, 7×7×7 k-mesh, 13×13×13 k-mesh for the density of states, spin-polarised): 80 s on 16 vCPUs (AMD EPYC)."]}}